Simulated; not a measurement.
{"formula": "CsBiFeCl6", "space_group": "C2", "property": "magnetic ground state among collinear orders", "method": {"name": "r²SCAN+U+rVV10 (U = 2.5 eV on Fe)", "program": "dft", "known_error": "On oxides and halides with a U in our tests, it told rightly whether a magnet has a net moment or is an antiferromagnet in 158 of 184, missed measured ordered moments by 0.3 μB on average, and gave an order to 10 of 11 that really have none. Its competing phases and elements may have used any of our builds. Put on one zero, their energies agreed within 0.13 meV per atom in nine of ten, but about one magnetic run in fifty ended in another state."}, "notes": ["The moments are spins alone, and a site's is that within a sphere whose radius is about 0.4 of its atom's shortest bond.", "A label such as Cl2 counts that element's sites, in the structure's order.", "The values with spin–orbit coupling rest on a further run, with no atom moved and the spins started along c. All the others leave it out.", "The crystal's structure is within 0.1 Å of space group P312.", "In our tests on five chlorides and bromides, the gap in r²SCAN with a U was up to 1.5 eV too narrow.", "With spin–orbit coupling a gap in r²SCAN+U+rVV10 is usually too narrow, so it needn't be nearer the real one than the gap without.", "With a U, an order of the d orbitals can distort a crystal far more than it really does."], "caution": "Some of these results are doubtful; see the notes after them.", "values": {"magnetic_order": "ferromagnetic", "kind_of_order_is_decided_in_this_method": false, "net_moment_μB_per_formula_unit": 4.0, "magnetisation_T": 0.15, "site_moments_μB": {"Fe": 3.63, "Cl2": 0.03}, "with_spin_orbit": {"sizes_of_spin_moments_μB": {"Fe": 3.63}, "net_spin_moment_μB_per_formula_unit": 4.0}, "without_it_on_the_same_k_points": {"sizes_of_spin_moments_μB": {"Fe": 3.63}, "net_spin_moment_μB_per_formula_unit": 4.0}, "list_of_orders": [{"order": "spins opposed in 2/3 of the Fe–Fe pairs at 6.77 Å and all at 7.64 Å", "energy_meV_per_magnetic_atom": -0.1}, {"order": "spins opposed in 2/3 of the Fe–Fe pairs at 6.77 Å and none at 7.64 Å", "energy_meV_per_magnetic_atom": -0.1}, {"order": "spins opposed in none of the Fe–Fe pairs at 6.77 Å and all at 7.64 Å", "energy_meV_per_magnetic_atom": 0.0}, {"order": "parallel spins", "energy_meV_per_magnetic_atom": 0}]}, "structure": {"cell": {"a": 6.765, "b": 11.741, "c": 7.638, "beta": 90.23}, "sites": [["Cs", "2a", 0, 0, 0], ["Bi", "2b", 0, 0.3325, 0.5], ["Fe", "2b", 0, 0.6673, 0.5], ["Cl", "4c", 0.1296, 0.5136, 0.6931], ["Cl", "4c", 0.1648, 0.8101, 0.6919], ["Cl", "4c", 0.2017, 0.181, 0.6971]], "relaxed_in": "r²SCAN+U+rVV10 (U = 2.5 eV on Fe)", "starting_structure": "a calculated one from the Alexandria database"}, "ground_state": {"method": "r²SCAN+U+rVV10", "program": "dft", "energy_above_hull_meV_per_atom": 46}, "notes_on_the_results": {"notes": ["By their coarse meshes of k-points, the list's energies can be several meV off.", "The lowest orders that were compared lie within 1 meV per magnetic atom of each other, so in this method the crystal would order only below about 10 K, if at all, unless other pairs of spins couple more strongly.", "The crystal's relaxation began in space group P312 with 9 atoms in the primitive cell, and didn't keep that symmetry.", "The magnetic order is undecided, since the lowest states are too close to rank with confidence. One of them has opposed spins and no net moment, and the values are for another.", "No state is clearly lower than this one, of those found from seven collinear starts. The list's distances and energies, per Fe, are from rougher runs with fewer k-points, on the structure relaxed from parallel spins. With the full k-points, and relaxed only where that promised a gain, the best other state lies 0.1 meV per Fe lower. That is so slight that parallel spins are shown by convention. In the rougher runs, an opposed order at −0.1 meV per Fe has a gap in r²SCAN+U+rVV10 that is 0.10 eV wider than parallel spins'. The list leaves out the state without moments, which lies at +2211.", "The electrons with a U may settle in several states, and this is the lowest that a search found in this cell. The orbitals with a U have less symmetry than the starting structure, and the atoms were free to follow. A run that starts from free atoms' orbitals, with high parallel spins, ends instead in another insulating state. That lies 4 meV per atom above the lowest state that a search of the orbitals finds, with both on a starting guess that a learned potential had relaxed and DFT hadn't."]}}